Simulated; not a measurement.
{"formula": "Au6Bi5", "space_group": "Cmmm", "property": "optical response and colour of a metal", "method": {"name": "r²SCAN", "program": "dft", "known_error": "In our tests on 21 metals, its reflectance near 633 nm missed the measured one by 4 percentage points in the median, but by 19 to 28 in copper, TiN and AuAl₂, and in an earlier test by 38 in VN."}, "notes": ["The spectrum is that of independent particles, without local fields or spin–orbit coupling. The free electrons' damping isn't calculated, but taken as 0.1 eV. The transitions between bands are smeared by 0.1 eV, and their lifetimes, which would smooth peaks and dips, are left out.", "A reflectance is a flat surface's at normal incidence, and the colour is that of its mirror reflection in daylight. They and ε are means over polarisations. The film is free-standing and has that mean ε, and the sunlight is AM1.5G. The sphere is far smaller than the wavelength, and a value for a range is a mean over photon energy.", "r²SCAN puts the filled d bands of Au too high, so any transitions from them begin too low, in a true metal by some tenths of an eV.", "The lowest plasmon is taken as the first energy at which ε₁ rises through zero with an ε₂ under 2, or under 5 if that zero is sharp. The strongest peak of energy loss can lie far higher. Over 8 eV ε₁ often grazes zero, so the plasmon can be many eV wide, and another zero could have counted. Its energy hasn't been tested against measurement."], "values": {"unscreened_plasma_energy_of_free_electrons_eV": 6.26, "least_unscreened_plasma_energy_over_polarisations_eV": 5.18, "polarisation_of_plasmon_and_onset": "along c", "lowest_plasmon_eV": 10.28, "interband_onset_eV": null, "reflectance_percent": {"450 nm": 66, "550 nm": 70, "633 nm": 69, "650 nm": 69}, "permittivity_at_633_nm": {"ε1": -14, "ε2": 26}, "interband_ε2": {"0.5 eV": 108, "0.75 eV": 58, "1 eV": 41, "1.25 eV": 33, "1.5 eV": 31, "2 eV": 25, "3 eV": 12, "5 eV": 4.8}, "plasmonic_quality_−ε1/ε2_at_633_nm": 0.55, "colour_CIELAB": {"L*": 87, "a*": -1, "b*": 3, "C*": 3}, "sunlight_absorbed_by_an_opaque_piece_percent": 27, "daylight_through_a_10_nm_film_percent": 17, "width_of_hyperbolic_range_eV": 0.0, "absorption_of_a_small_sphere_in_water_um2_per_um3": {"400 to 700 nm": 13, "700 to 1350 nm": 3.3}, "mean_interband_ε2_from_800_to_2500_nm": 48}, "structure": {"cell": {"a": 4.23, "b": 30.597, "c": 4.102}, "sites": [["Au", "4i", 0, 0.0435, 0], ["Au", "4i", 0, 0.3965, 0], ["Au", "4j", 0, 0.217, 0.5], ["Bi", "2c", 0.5, 0, 0.5], ["Bi", "4i", 0, 0.3018, 0], ["Bi", "4j", 0, 0.1193, 0.5]], "relaxed_in": "r²SCAN", "starting_structure": "a calculated one from the Alexandria database"}, "ground_state": {"method": "r²SCAN", "program": "dft", "energy_above_hull_meV_per_atom": 52, "magnetic_order": "none"}, "notes_on_the_results": {"notes": ["The free electrons' plasma energy is 6.26 eV (6.4 along a, 5.2 along b and 7.0 along c). The plasmon is given for light polarised along c, where the crystal conducts best. With the transitions between bands, the lowest plasmon lies at 10.28 eV, where that polarisation's ε₁ rises through zero and ε₂, with the free electrons' part, is 1.4.", "For light polarised along c, the ε₂ of the transitions between bands is already over 1 at 0.3 eV, the lowest energy that is looked at, so no onset is given. A clear window, in which it stays under 1 just above the plasmon, is looked for only where the plasmon lies under 5 eV.", "At 633 nm, depending on the polarisation, it reflects 68% along a, 68% along b and 72% along c, a contrast of 4 points.", "The absorption of a small sphere of it in water has no strong, clear peak between 0.5 and 5 eV, but rises to 107 μm² per μm³ by 5 eV. The sphere's plasmon needs ε₁ near −3.5 and a small ε₂."]}, "run_times": {"this_property": ["r²SCAN single point with independent-particle optics (11 atoms, 224 k-points, 112-point k-mesh for the optics, 173 bands, k·p interpolation between the k-points): 2.9 min on 4 vCPUs (AMD EPYC)."]}}